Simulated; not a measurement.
{"formula": "Ag2In2GeSe6", "space_group": "Cc", "property": "the band gap in the modified Becke–Johnson potential, a semilocal stand-in for a hybrid", "method": {"name": "the mBJ potential, starting from the crystal as relaxed in r²SCAN+rVV10", "program": "VASP 6.6.1", "run_in": "mBJ", "in_general": "Tran and Blaha's potential (2009) is made for gaps. It is self-consistent on the ground state's structure and magnetic order, without spin–orbit coupling. In our tests against measured gaps, it erred by 0.2 eV without bias for 29 common s–p semiconductors, where r²SCAN was 0.55 too low. mBJ averaged 0.7 too low for wide-gap insulators, 0.4 for empty d shells and 1.3 for copper(I). Open d shells can be far off. VASP gives the potential and its levels, and our own scripts find the band edges.", "caveats": ["The authors of mBJ fitted its two parameters to the measured band gaps of 23 solids, and this crystal may have been among them."]}, "values": {"band_gap_in_mBJ_in_eV": 1.3, "excess_of_the_least_direct_gap_over_the_band_gap_in_mBJ_in_eV": 0}, "structure": {"cell": {"a": 12.758, "b": 7.512, "c": 12.707, "beta": 109.69}, "sites": [["Ag", "4a", 0, 0.0906, 0], ["Ag", "4a", 0.2044, 0.2883, 0.6659], ["In", "4a", 0.0231, 0.4051, 0.3102], ["In", "4a", 0.3406, 0.0632, 0.0084], ["Ge", "4a", 0.2747, 0.2364, 0.2502], ["Se", "4a", 0.0135, 0.2612, 0.4942], ["Se", "4a", 0.1953, 0.0082, 0.8072], ["Se", "4a", 0.1967, 0.2666, 0.0567], ["Se", "4a", 0.2305, 0.4863, 0.3374], ["Se", "4a", 0.3941, 0.2347, 0.6217], ["Se", "4a", 0.4674, 0.2455, 0.2949]], "relaxed_in": "r²SCAN+rVV10", "starting_structure": "a measured one from the Crystallography Open Database"}, "notes_on_the_results": {"notes": ["Band gap in mBJ, by VASP, on the structure that r²SCAN+rVV10 gave: 1.30 eV, direct, at Γ.", "The potential's strength c, which follows from the cell's mean of |∇ρ|/ρ, is 1.26. Becke and Johnson's own potential has c = 1.", "Band gap in r²SCAN+rVV10 itself, by our DFT code in the ground state: 0.77 eV, direct, at Γ."]}, "run_times": {"this_calculation": ["VASP, mBJ ground state and band-edge search (22 atoms, 32 k-points): 26 min on 16 vCPUs (AMD EPYC)."]}}